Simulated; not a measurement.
{"formula": "MnInF5", "space_group": "C2/c", "property": "electric field gradients and quadrupole couplings", "method": {"name": "r²SCAN+U (U = 1.7 eV on Mn)", "program": "dft", "known_error": "In our tests on 74 crystals, none a known magnet or with a U, 83 quadrupole couplings lay typically 10% from the measured ones, but small ones can be far off, and in four salts with nearly degenerate d orbitals Fe's Mössbauer splittings were mostly 1.6 to 3 times too large."}, "notes": ["The gradients are for atoms at rest. Vzz is the tensor's principal value of largest size. A coupling is the size of eQVzz/h, for the isotope's tabulated quadrupole moment Q (Stone, IAEA, INDC(NDS)-0833, 2021). A site's number counts its element's sites in the structure's order.", "Spin–orbit coupling is left out, which can move the gradients at and beside In. In our tests it moved some heavy elements' by next to nothing, and Bi's in Bi₂Se₃ by over half.", "The gradients are those of the magnetic state, whose order, uneven filling of the orbitals or slight distortion can give a site a gradient or an asymmetry that the structure's symmetry forbids. Where it makes a site's atoms differ, the largest is given. An NQR line leaves out the hyperfine field of that order, which would split it.", "The remaining notes are on the crystal's structure and ground state.", "In our tests on five chlorides and bromides, the gap in r²SCAN with a U was up to 1.5 eV too narrow. We have tested no fluoride, whose gap may be several eV too narrow.", "r²SCAN+U can choose the wrong magnetic order, or give one to a crystal that really has none."], "structure": {"cell": {"a": 8.978, "b": 6.526, "c": 7.869, "beta": 116.07}, "sites": [["Mn", "4e", 0, 0.472, 0.25], ["In", "4a", 0, 0, 0], ["F", "4e", 0, 0.1211, 0.25], ["F", "8f", 0.0262, 0.3068, 0.9563], ["F", "8f", 0.2498, 0.4532, 0.3602]], "relaxed_in": "r²SCAN+U (U = 1.7 eV on Mn)", "starting_structure": "a calculated one from the Alexandria database"}, "values": {"sites": {"Mn": {"Vzz_1e21_V_per_m2": -5.66, "asymmetry": 0.29, "isotope": "55Mn", "quadrupole_coupling_size_MHz": 45.2, "highest_NQR_line_MHz": 13.3}, "In": {"Vzz_1e21_V_per_m2": 9.55, "asymmetry": 0.34, "Vzz_axis": "at 89° to its shortest bond (to F)", "isotope": "115In", "quadrupole_coupling_size_MHz": 178, "highest_NQR_line_MHz": 29.4}, "F1": {"Vzz_1e21_V_per_m2": -8.37, "asymmetry": 0.73}, "F2": {"Vzz_1e21_V_per_m2": 8.92, "asymmetry": 0.6}, "F3": {"Vzz_1e21_V_per_m2": 11.9, "asymmetry": 0.04}}}, "ground_state": {"method": "r²SCAN+U", "program": "dft", "energy_above_hull_meV_per_atom": 39, "magnetic_order": "antiferromagnetic"}, "notes_on_the_results": {"notes": ["By Löwdin's projections, In's p orbital along the axis of Vzz holds 0.30 electrons, and the two across it 0.32 each on average. These counts move charge from anions to cations, so they compare only between sites with like neighbours, and to about 0.03 electron. In our tests an imbalance of under 0.2 electron followed the gradient poorly."]}, "run_times": {"this_property": ["r²SCAN+U single point with electric field gradients (14 atoms, 192 k-points, spin-polarised): 27 s on 16 vCPUs (AMD EPYC).", "r²SCAN+U single point (14 atoms, 192 k-points, spin-polarised): 85 s on 16 vCPUs (Intel Xeon).", "Together these used 30 vCPU-minutes."]}}